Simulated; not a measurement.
{"formula": "Ti3GeC2", "space_group": "P6_3/mmc", "property": "relaxed structure and ground state", "method": {"name": "vdW-DF-cx", "program": "VASP 6.6.1", "in_general": "The crystal is relaxed with density functional theory in VASP, a plane-wave PAW code, using vdW-DF-cx, a nonlocal van der Waals functional, with spin. DFT starts from a learned potential's guess (PET-MAD or PET-OMat) where that lies near the starting structure, and from the starting structure too where the guess goes far. A few collinear magnetic orders are tried wherever a moment survives, and the relaxation keeps the starting symmetry unless such an order lowers it. All this is at 0 K, for perfectly ordered crystals, without zero-point energy, spin–orbit coupling or a Hubbard U. VASP gives the energies, forces and stresses, and our own optimiser moves the atoms and the cell, with the stress corrected for the finite cutoff."}, "values": {"volume_Å3_per_atom": 12.07, "density_g_per_cm3": 5.51, "formation_energy_eV_per_atom": -0.965, "band_gap_eV": 0.0, "magnetic_order": "none"}, "structure": {"cell": {"a": 3.073, "c": 17.713}, "sites": [["Ti", "2a", 0, 0, 0], ["Ti", "4f", "1/3", "2/3", 0.133], ["Ge", "2b", 0, 0, 0.25], ["C", "4f", "1/3", "2/3", 0.5717]], "relaxed_in": "vdW-DF-cx", "starting_structure": "a calculated one from the Materials Project", "before_relaxation": {"space_group": "P6_3/mmc", "cell": {"a": 3.092, "c": 17.814}, "sites": [["Ti", "2a", 0, 0, 0], ["Ti", "4f", "1/3", "2/3", 0.133], ["Ge", "2b", 0, 0, 0.25], ["C", "4f", "1/3", "2/3", 0.572]]}}, "notes_on_the_results": {"notes": ["Relaxed Ti₃GeC₂: space group P6_3/mmc, 12 atoms in the primitive cell, 12.07 Å³ per atom, 5.51 g/cm³", "Neighbours: Ti1 has 6 C at 2.18 Å and 12 Ti (6 at 2.95 and 6 at 3.07 Å) [TiC₆ octahedron]. Ti2 has 3 C at 2.08 Å, 3 Ge at 2.73 Å and 9 Ti (3 at 2.95 and 6 at 3.07 Å). Ge has 6 Ti at 2.73 Å and 6 Ge at 3.07 Å [anticuboctahedron]. C has 6 Ti (3 at 2.08 and 3 at 2.18 Å) [CTi₆ octahedron, angles 88 to 95°].", "Formation energy: −0.965 eV per atom, from ω-Ti (space group P6/mmm; vdW-DF-cx puts this form 14 meV per atom lower than hcp Ti), Ge (space group Fd-3m) and graphite (space group P6_3/mmc).", "Magnetism: no moments. No lower state came from starting with parallel spins.", "Band gap (vdW-DF-cx): none, so it is a metal. Its electrons could fill whole bands, but these overlap the next by at least 1.13 eV. The density of states at the Fermi level, averaged over about 0.1 eV, is 0.30 per eV per atom."]}, "run_times": {"this_calculation": ["VASP, vdW-DF-cx single point, 4 runs (12 atoms): from 42 s (200 k-points, light settings) to 2.0 min (507 k-points) on 16 vCPUs (AMD EPYC), summing to 5.2 min.", "The learned potential PET-OMat, finite-difference Hessian to precondition DFT's relaxation, 2 runs (12 atoms): 7 to 8 s each on 4 vCPUs (Intel Xeon).", "VASP, vdW-DF-cx relaxation, 2 runs (12 atoms): 4.1 min (507 k-points, 3 steps) and 4.9 min (200 k-points, 4 steps) on 16 vCPUs (AMD EPYC).", "VASP, vdW-DF-cx single point with band energies (12 atoms, 507 k-points, bands at 90 k-points): 3.4 min on 16 vCPUs (Intel Xeon).", "Together these used 4.7 vCPU-hours."]}}